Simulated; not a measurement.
{"subject": "A step of wet etching: the In–P bond of In(OH)₂(H₂O)–PH₂, attacked in water by water, with 1 further water molecule", "context": "The cluster is a free molecule that stands for one site of InP, with no lattice to hold it. A metal starts with at most four neighbours here, fewer than it has in many solids, and so may react far more easily than its film. Its levels include its uptake of water, which is taken to be fast, so they aren't like for like with a nonmetal's. It can take up only the case's own few waters, which it shares with any second metal, so it may still have too few. The etchant is met in rinses and every aqueous bath. Clusters and etchants are crossed systematically, so this needn't be a workable etch, and one step's rate isn't a film's etch rate.", "cluster_smiles": "[OH][In:1]([OH])(<-[OH2])[PH2:2]", "etchant_smiles": "[OH2:3]", "numbered_atoms": "1 is the centre, 2 leaves it, and 3 or an atom like it attacks. Protons on N, O, S and halogens are free to move, so the names are of the starting forms.", "total_charge": 0, "method": {"search": "A learned potential (OrbMol-v2), with a correction for the solvent that we fitted to DFT, searched at random for the complexes, intermediates and saddles, with protons passing directly or by way of the other molecules. It kept only paths on which the named etchant breaks the named bond, though a water may bind the centre too, and which leave the cluster's other bonds whole. So an attack by another of the molecules, on another bond or on a capping group may be faster. Most of that search ran on a quicker network that we taught to copy the potential, which then refined the lowest. A second search tried more of the waters on each metal, and other ways of sharing them and their protons, at the minima and saddles of the likelier paths, and a third did so again at those that then seemed to decide the barrier. DFT converged those that seemed clearly lower, and ωB97M-V chose among them. B3LYP-D4 binds each of a metal's ligands about 10 kJ/mol more weakly than ωB97M-V. That, and its liking for H₃O⁺, were then allowed for in choosing those forms, the paths and the side wells. All structures are closed shells, so no path by way of radicals, or of the solid's own electrons and holes, was searched.", "structures_and_vibrations": "B3LYP-D4 in PySCF, in a C-PCM continuum of water with SMD's radii (but at least 2 Å for metals), then converged the lowest candidates, followed each saddle downhill to both its ends by relaxations in short steps, and gave the vibrations, by differences of its forces. Its basis is def2-SVP on H to F, and def2-TZVP on heavier atoms without the main groups' f functions, with diffuse functions on N, chalcogens and halogens. Every structure, vibration and energy here is from DFT or beyond. ", "energies": "Final energies are single points by PySCF, in the def2-TZVPD basis with density fitting, in SMD's continuum of water at 25 °C, with SMD18's radii for Br and I and at least 2 Å for each metal. Elements past Kr have def2's scalar-relativistic core potentials, and there is no other relativity, no spin–orbit coupling and no counterpoise correction. The second continuum is C-PCM, with 1.2 times the van der Waals radii (1.32 Å for H, and at least 2.4 Å for metals) and no surface tensions. The values in a vacuum are on the same structures. There most ions with two or more negative charges don't bind their last electrons, which only the basis holds in. CCSD(T) is a composite estimate of its basis limit in a vacuum, with ωB97M-V's solvation energy added: Hartree–Fock in quadruple zeta, MP2's correlation extrapolated from triple and quadruple zeta (both by PySCF), and Psi4's DLPNO-CCSD(T) less its local MP2 in triple zeta, with its normal cut-offs, but for a tight one on pairs and looser ones on triples. The bases are jun-cc-pV(n+d)Z for H, B to F and Al to Cl, cc-pwCVnZ for the d block, and aug-cc-pwCVnZ less its highest diffuse shell for the heavier p block, with core potentials from Cu on. The d block's outer cores and the heavier p block's d shells are correlated, and other cores are frozen. On 14 small reactions of ours, the local approximation was 0.014 eV (0.6% of their mean size) from canonical CCSD(T) on average, and at most 0.04 eV (3%), and bound every complex a little too weakly.", "charges_and_bond_orders": "Charges, Wiberg's bond orders (both in intrinsic atomic orbitals) and frontier levels are ωB97M-V's in SMD. Atoms are numbered by their lines in that point's own structure, and angles are in degrees.", "free_energies": "A free energy adds to each method's energy the zero-point and thermal terms of a rigid rotor and harmonic oscillator, with Grimme's free-rotor entropy for soft modes, at 1 mol/L. Each state is the lowest arrangement that was found for it, with no symmetry number or entropy of conformers, so values are for one bond. Changes of conformer and of hydrogen bonds, the moves of protons away from an intermediate's centre or within the reactants' and products' complexes, and a metal's uptake of water are all taken to be fast.", "barriers_and_rates": "The barrier is the largest rise in free energy along the path, from the separate reactants, their complex, or any intermediate that is reached before that rise's top. B3LYP-D4, with estimated thermal terms, judges which minima off the path are so reached. But where such a minimum seemed deep enough to raise the barrier, and its way in lay within about 30 kJ/mol of that top, ωB97M-V at 25 °C settles it for all methods. Every method's barrier is along the path that is lowest by ωB97M-V, which needn't be its own lowest. Rates are Eyring's, with no tunnelling or recrossing. The continuum is that of pure water at 25 °C at every temperature, which is a rough stand-in for a hot or concentrated bath, and its own entropy is counted in the energy. Bringing molecules together costs a gas's entropy here, so a barrier from the separate reactants probably grows too fast with temperature, by roughly 15 kJ/mol in 100 K, and these rates give no reliable activation energy."}, "known_errors": "These calculations missed their check against measurements, in every method. On 31 measured rates of molecules in water, ωB97M-V's barriers are 13 kJ/mol (17%) off on average, which is over a hundredfold in rate. It orders 49 of 53 clearly different pairs of molecules' rates rightly, but its differences are about as far off as the measured ones are large. Against 19 etch rates of Si, Ge and their compounds, each taken as one site's barrier, it's 27 kJ/mol (30%) off, and orders only 16 of 21 clear pairs rightly, so it doesn't predict selectivities. Its 22 activation energies are 30 kJ/mol (51%) too low on average. No molecule tested an oxidation, fluoride's attack on Si, or any bond of Si or Ge but Si–O, and nothing tested HfO₂, ZrO₂, a low-k film or any III–V compound but AlN. For metals, ωB97M-V's barriers are 15 kJ/mol (29%) too low on average for eight exchanges on dissolved Al and Ga. Against nine etch rates of metals' oxides they are 44 (54%) too low, and order only 8 of 14 clear pairs rightly. In our own tests, three new searches in place of the one, with an earlier and less thorough way of following them up, moved 102 barriers by 4 kJ/mol (6%) on average, 13 of them by over 10, and by at most 26. Converging and vibrating the structures again in a triple-zeta basis on every atom moved 21 smaller cases' barriers by 1.2 kJ/mol (1.4%) on average, and by at most 4. The forces leave out the grid's response. Adding it, on a finer grid, moved 34 structures' free energies by 0.3 kJ/mol on average (0.4% of a typical barrier), and by at most 3.", "separate_reactants": {"about": "The zero of every level is the cluster alone at 1 mol/L, and the etchant together with its waters at 27.7 mol/L, which is pure water's 55.3 shared among such clusters, each in the continuum. Its metal has taken up no more water there, so the other levels include any that it then binds.", "cluster": {"centre": "In2", "centre's_charge": 1.38, "centre's_neighbours": [{"atoms": "In2–P5", "group": "PH₂, which leaves", "length_ang": 2.504, "bond_order": 0.9, "charge": -0.27}, {"atoms": "In2–O1", "group": "OH", "length_ang": 2.073, "bond_order": 0.56, "charge": -1.01, "hydrogen_bonds_accepted": 0, "angle_from_the_leaving_atom": 126}, {"atoms": "In2–O3", "group": "OH", "length_ang": 2.071, "bond_order": 0.56, "charge": -1.01, "hydrogen_bonds_accepted": 0, "angle_from_the_leaving_atom": 129}, {"atoms": "In2–O4", "group": "OH₂", "length_ang": 2.327, "bond_order": 0.24, "charge": -0.73, "hydrogen_bonds_accepted": 0, "angle_from_the_leaving_atom": 102}], "highest_filled_eV": -9.118, "lowest_empty_eV": 0.24}, "etchant_with_its_waters": {"molecules": "2 H₂O", "highest_filled_eV": -11.431}}, "mechanism": "hydrolysis, in which the metal's uptake of water isn't counted as a step of its own", "lowest_path_found": [{"point": "the reactants' complex", "molecules": "InH₆PO₃ + 2 H₂O", "free_energy_at_25_C_kJ_per_mol": {"ωB97M-V": 5.5, "PBE0-D3(BJ)": -2.3, "r²SCAN-D4": -5.2, "LC-ωPBE-D3(BJ)": 7.0, "CCSD(T)": 10.4, "ωB97M-V in C-PCM": -5.4}, "energy_without_thermal_terms_by_ωB97M-V_kJ_per_mol": -53.8, "centre": "In2", "centre's_charge": 1.39, "centre's_neighbours": [{"atoms": "In2–P5", "group": "PH₂, which leaves", "length_ang": 2.502, "bond_order": 0.92, "charge": -0.26}, {"atoms": "In2–O1", "group": "OH₂", "length_ang": 2.267, "bond_order": 0.29, "charge": -0.76, "hydrogen_bonds_accepted": 0, "angle_from_the_leaving_atom": 110}, {"atoms": "In2–O3", "group": "OH", "length_ang": 2.095, "bond_order": 0.51, "charge": -0.96, "hydrogen_bonds_accepted": 1, "angle_from_the_leaving_atom": 127}, {"atoms": "In2–O4", "group": "OH", "length_ang": 2.095, "bond_order": 0.51, "charge": -0.96, "hydrogen_bonds_accepted": 1, "angle_from_the_leaving_atom": 123}]}, {"point": "saddle 1", "what": "Between the two ends of its descents, H14 moves from O6 to P5, H16 moves from O4 to O7 and H17 moves from O7 to O6.", "unstable_mode_per_cm": "1152i", "that_mode_mostly_changes": ["O6–H14", "P5–H14"], "free_energy_at_25_C_kJ_per_mol": {"ωB97M-V": 98.9, "PBE0-D3(BJ)": 79.3, "r²SCAN-D4": 74.0, "LC-ωPBE-D3(BJ)": 82.4, "CCSD(T)": 103.9, "ωB97M-V in C-PCM": 93.5}, "energy_without_thermal_terms_by_ωB97M-V_kJ_per_mol": 62.9, "centre": "In2", "centre's_charge": 1.44, "centre's_neighbours": [{"atoms": "In2–P5", "group": "PH₃, which leaves", "length_ang": 2.544, "bond_order": 0.69, "charge": -0.08}, {"atoms": "In2–O1", "group": "OH", "length_ang": 2.082, "bond_order": 0.56, "charge": -1.02, "hydrogen_bonds_accepted": 0, "angle_from_the_leaving_atom": 117}, {"atoms": "In2–O3", "group": "OH", "length_ang": 2.08, "bond_order": 0.56, "charge": -1.02, "hydrogen_bonds_accepted": 0, "angle_from_the_leaving_atom": 116}, {"atoms": "In2–O4", "group": "OH", "length_ang": 2.104, "bond_order": 0.49, "charge": -0.95, "hydrogen_bonds_accepted": 1, "angle_from_the_leaving_atom": 106}], "other_changing_bonds": [{"atoms": "P5–H14", "length_ang": 1.668, "bond_order": 0.56}, {"atoms": "O6–H14", "length_ang": 1.275, "bond_order": 0.36}, {"atoms": "O6–H17", "length_ang": 1.026, "bond_order": 0.66}, {"atoms": "O7–H17", "length_ang": 1.557, "bond_order": 0.18}]}, {"point": "intermediate 1", "what": "an intermediate with the bond whole, and no new group other than water on the metal", "molecules": "InH₈PO₄ + H₂O", "free_energy_at_25_C_kJ_per_mol": {"ωB97M-V": 41.0, "PBE0-D3(BJ)": 43.6, "r²SCAN-D4": 31.5, "LC-ωPBE-D3(BJ)": 33.1, "CCSD(T)": 41.3, "ωB97M-V in C-PCM": 32.5}, "energy_without_thermal_terms_by_ωB97M-V_kJ_per_mol": -3.8, "centre": "In2", "centre's_charge": 1.49, "centre's_neighbours": [{"atoms": "In2–P5", "group": "PH₃, which leaves", "length_ang": 2.787, "bond_order": 0.43, "charge": 0.19}, {"atoms": "In2–O1", "group": "OH", "length_ang": 2.072, "bond_order": 0.56, "charge": -1.01, "hydrogen_bonds_accepted": 0, "angle_from_the_leaving_atom": 95}, {"atoms": "In2–O3", "group": "OH", "length_ang": 2.074, "bond_order": 0.56, "charge": -1.01, "hydrogen_bonds_accepted": 0, "angle_from_the_leaving_atom": 95}, {"atoms": "In2–O4", "group": "OH₂", "length_ang": 2.331, "bond_order": 0.25, "charge": -0.75, "hydrogen_bonds_accepted": 0, "angle_from_the_leaving_atom": 179}, {"atoms": "In2–O6", "group": "OH", "length_ang": 2.094, "bond_order": 0.5, "charge": -0.95, "hydrogen_bonds_accepted": 1, "angle_from_the_leaving_atom": 92}]}, {"point": "saddle 2", "what": "Between the two ends of its descents, In2–P5 breaks.", "unstable_mode_per_cm": "40i", "that_mode_mostly_changes": ["In2–P5"], "free_energy_at_25_C_kJ_per_mol": {"ωB97M-V": 46.1, "PBE0-D3(BJ)": 62.0, "r²SCAN-D4": 44.2, "LC-ωPBE-D3(BJ)": 46.2, "CCSD(T)": 50.6, "ωB97M-V in C-PCM": 41.9}, "energy_without_thermal_terms_by_ωB97M-V_kJ_per_mol": 10.9, "centre": "In2", "centre's_charge": 1.52, "centre's_neighbours": [{"atoms": "In2–P5", "group": "PH₃, which leaves", "length_ang": 3.249, "bond_order": 0.2, "charge": 0.11}, {"atoms": "In2–O1", "group": "OH", "length_ang": 2.067, "bond_order": 0.55, "charge": -1.01, "hydrogen_bonds_accepted": 0, "angle_from_the_leaving_atom": 75}, {"atoms": "In2–O3", "group": "OH₂", "length_ang": 2.356, "bond_order": 0.22, "charge": -0.72, "hydrogen_bonds_accepted": 0, "angle_from_the_leaving_atom": 82}, {"atoms": "In2–O4", "group": "OH", "length_ang": 2.086, "bond_order": 0.54, "charge": -1.03, "hydrogen_bonds_accepted": 0, "angle_from_the_leaving_atom": 176}, {"atoms": "In2–O6", "group": "OH", "length_ang": 2.067, "bond_order": 0.56, "charge": -1.01, "hydrogen_bonds_accepted": 0, "angle_from_the_leaving_atom": 81}, {"atoms": "In2–O7", "group": "OH₂", "length_ang": 2.359, "bond_order": 0.22, "charge": -0.72, "hydrogen_bonds_accepted": 0, "angle_from_the_leaving_atom": 84}]}, {"point": "the products' complex", "molecules": "InH₇O₅ + H₃P", "free_energy_at_25_C_kJ_per_mol": {"ωB97M-V": 34.3, "PBE0-D3(BJ)": 47.1, "r²SCAN-D4": 32.9, "LC-ωPBE-D3(BJ)": 32.6, "CCSD(T)": 34.6, "ωB97M-V in C-PCM": 33.8}, "energy_without_thermal_terms_by_ωB97M-V_kJ_per_mol": 3.1, "centre": "In2", "centre's_charge": 1.59, "centre's_neighbours": [{"atoms": "In2–P5", "group": "PH₃, which leaves", "length_ang": 4.253, "bond_order": 0.03, "charge": 0.07}, {"atoms": "In2–O1", "group": "OH", "length_ang": 2.063, "bond_order": 0.57, "charge": -1.01, "hydrogen_bonds_accepted": 0}, {"atoms": "In2–O3", "group": "OH", "length_ang": 2.068, "bond_order": 0.56, "charge": -1.01, "hydrogen_bonds_accepted": 0}, {"atoms": "In2–O4", "group": "OH", "length_ang": 2.067, "bond_order": 0.56, "charge": -1.01, "hydrogen_bonds_accepted": 0}, {"atoms": "In2–O6", "group": "OH₂", "length_ang": 2.344, "bond_order": 0.23, "charge": -0.72, "hydrogen_bonds_accepted": 0}, {"atoms": "In2–O7", "group": "OH₂", "length_ang": 2.33, "bond_order": 0.24, "charge": -0.72, "hydrogen_bonds_accepted": 0}], "imaginary_modes_counted_as_real_per_cm": ["20i"]}], "barrier": {"at_25_C_kJ_per_mol": {"ωB97M-V": 98.9, "PBE0-D3(BJ)": 81.6, "r²SCAN-D4": 79.2, "LC-ωPBE-D3(BJ)": 82.4, "CCSD(T)": 103.9, "ωB97M-V in C-PCM": 98.9}, "range_over_the_methods_kJ_per_mol": 24.7, "that_range_as_percent_of_ωB97M-V's_barrier": 25, "by_ωB97M-V_it_runs": "from the separate reactants to saddle 1", "its_parts_by_ωB97M-V_kJ_per_mol": {"energy_in_a_vacuum": 41.5, "the_continuum": 21.4, "zero_point_energy": -4.6, "thermal_enthalpy": -5.1, "minus_T_times_entropy": 45.7}, "the_same_rise_by_the_structures'_B3LYP-D4_kJ_per_mol": 84.5}, "rates": [{"celsius": 25, "barrier_by_ωB97M-V_kJ_per_mol": 98.9, "log10_of_the_rate_per_second_in_pure_water": {"ωB97M-V": -4.5, "PBE0-D3(BJ)": -1.5, "r²SCAN-D4": -1.1, "LC-ωPBE-D3(BJ)": -1.6, "CCSD(T)": -5.4, "ωB97M-V in C-PCM": -4.5}}, {"celsius": 80, "barrier_by_ωB97M-V_kJ_per_mol": 107.5, "log10_of_the_rate_per_second_in_pure_water": {"ωB97M-V": -3.0, "PBE0-D3(BJ)": -0.1, "r²SCAN-D4": 0.7, "LC-ωPBE-D3(BJ)": -0.6, "CCSD(T)": -3.8, "ωB97M-V in C-PCM": -2.2}}, {"celsius": 160, "barrier_by_ωB97M-V_kJ_per_mol": 119.9, "log10_of_the_rate_per_second_in_pure_water": {"ωB97M-V": -1.5, "PBE0-D3(BJ)": 0.9, "r²SCAN-D4": 1.5, "LC-ωPBE-D3(BJ)": 0.5, "CCSD(T)": -2.1, "ωB97M-V in C-PCM": -0.9}}], "net_reaction": {"about": "That bond's reaction with the neutral reagent, between separate molecules in the continuum with no explicit water, each at 1 mol/L but for water, which is pure. Against eight measured equilibria, ωB97M-V's net reactions are 28 kJ/mol (109%) too favourable for the four in which HF replaces a borate's OH, and 6 (47%) off on average for the rest.", "smiles": "O + [OH][In]([OH])(<-[OH2])[PH2] >> P + [OH][In]([OH])([OH])<-[OH2]", "free_energy_at_25_C_kJ_per_mol": {"ωB97M-V": 22.1, "PBE0-D3(BJ)": 33.1, "r²SCAN-D4": 24.9, "LC-ωPBE-D3(BJ)": 20.2, "CCSD(T)": 21.9, "ωB97M-V in C-PCM": 24.3}, "energy_without_thermal_terms_by_ωB97M-V_kJ_per_mol": 41.6}, "starts_in_the_search": 10483, "series": ["In(OH)₂(H₂O) bound to an element of group V, in which what changes is the group that leaves", "M(OH)₂(H₂O)–PH₂, in which what changes is the element M", "In(OH)₂(H₂O)–PH₂ with each etchant"], "structures_ang": {"the separate cluster": ["O -0.096 2.036 -0.997", "In -0.152 0.070 -0.342", "O -2.199 -0.235 -0.430", "O -0.206 0.541 1.936", "P 1.709 -1.598 -0.503", "H 0.818 2.290 -1.194", "H -2.398 -1.174 -0.298", "H -0.864 1.218 2.169", "H 0.638 0.872 2.288", "H 0.824 -2.685 -0.745", "H 1.926 -1.335 -1.884"], "the reactants' complex": ["O 0.450 -0.968 -1.036", "In 0.113 -0.120 1.040", "O -1.881 0.366 0.619", "O 1.084 1.679 0.581", "P 0.936 -1.730 2.770", "O -2.134 -0.736 -1.786", "O 2.047 1.069 -1.822", "H -0.433 -0.940 -1.495", "H -2.465 -0.008 1.295", "H 1.771 1.863 1.240", "H 1.683 1.672 -2.488", "H -0.373 -2.196 3.075", "H 0.931 -0.742 3.794", "H -2.185 -0.279 -0.896", "H -2.324 -0.049 -2.442", "H 1.032 -0.313 -1.510", "H 1.749 1.434 -0.937"], "saddle 1": ["O -0.554 -2.612 2.062", "In 0.543 -1.087 1.166", "O 2.381 -1.059 2.138", "O -0.289 0.753 1.758", "P 0.607 -1.035 -1.377", "O -0.394 1.543 -2.359", "O -1.205 2.387 -0.059", "H -1.289 -2.864 1.483", "H 2.886 -1.852 1.905", "H -0.912 0.622 2.490", "H -0.858 3.263 0.167", "H -0.111 -2.160 -1.830", "H 1.914 -1.378 -1.776", "H 0.051 0.393 -2.034", "H -1.174 1.403 -2.925", "H -0.857 1.760 0.660", "H -0.738 1.923 -1.470"], "intermediate 1": ["O 1.219 -0.463 2.086", "In 0.051 -0.397 0.376", "O -1.492 -1.741 0.039", "O -1.474 0.769 1.698", "P 1.885 -1.736 -1.238", "O 0.194 1.350 -0.771", "O -1.861 2.807 -0.008", "H 2.040 -0.946 1.909", "H -1.170 -2.499 -0.470", "H -1.770 1.573 1.191", "H -2.276 0.250 1.873", "H 1.595 -1.814 -2.616", "H 2.155 -3.092 -0.962", "H -1.551 3.670 0.306", "H 0.313 1.131 -1.707", "H -1.058 2.364 -0.417", "H 3.199 -1.225 -1.288"], "saddle 2": ["O 0.132 1.692 -1.068", "In -0.802 0.111 -0.119", "O -0.665 1.436 1.825", "O -2.812 0.500 -0.521", "P 2.368 -0.304 0.458", "O -0.895 -1.586 1.057", "O -0.376 -1.233 -2.010", "H 0.767 1.352 -1.716", "H -1.358 1.232 2.475", "H -0.653 -0.818 -2.844", "H -3.364 -0.169 -0.089", "H 2.916 0.770 1.202", "H 3.158 -1.322 1.049", "H 0.001 -1.838 1.326", "H -0.755 2.387 1.644", "H -0.842 -2.085 -1.980", "H 3.180 -0.125 -0.690"], "the products' complex": ["O 2.485 -1.817 -0.174", "In 0.860 -0.678 0.392", "O -1.022 -1.526 0.514", "O 1.092 1.294 0.968", "P -2.133 1.738 -1.424", "O 1.255 -1.230 2.636", "O 0.539 -0.199 -1.866", "H 2.996 -2.060 0.613", "H -1.476 -1.419 -0.336", "H 0.633 1.860 0.329", "H -0.223 0.420 -1.943", "H -1.984 2.661 -0.359", "H -2.869 2.604 -2.271", "H -3.259 1.069 -0.882", "H 1.177 -2.182 2.818", "H 1.293 0.266 -2.265", "H 0.636 -0.802 3.250"]}, "run_times": ["search by a learned potential (OrbMol-v2) plus a model of solvation, 5 runs (6 to 17 atoms): 49 to 1,081 s each on 16 vCPUs (AMD EPYC, Intel Xeon).", "convergence of saddles, with the descents to their ends, by B3LYP-D4 in C-PCM water, in PySCF, 3 runs (17 atoms): 304 to 832 s each on 8 vCPUs (AMD EPYC, Intel Xeon).", "relaxation of the lowest candidates by B3LYP-D4 in C-PCM water, in PySCF, 5 runs (17 atoms): 91 to 363 s each on 8 vCPUs (AMD EPYC, Intel Xeon).", "vibrations by B3LYP-D4 in C-PCM water, in PySCF, 6 runs (17 atoms): 183 to 331 s each on 16 vCPUs (AMD EPYC, Intel Xeon).", "def2-TZVPD single points in PySCF, in four functionals in SMD water, and in ωB97M-V also in C-PCM and a vacuum, 13 runs (3 to 17 atoms): 18 to 396 s each on 4 vCPUs (AMD EPYC, Intel Xeon).", "relaxation of the lowest candidates by B3LYP-D4 in C-PCM water, in PySCF, 5 runs (3 to 11 atoms): 14 to 154 s each on 4 vCPUs (AMD EPYC, Intel Xeon).", "vibrations by B3LYP-D4 in C-PCM water, in PySCF, 5 runs (3 to 11 atoms): 7 to 196 s each on 4 vCPUs (AMD EPYC).", "search by a learned potential (OrbMol-v2) plus a model of solvation, 4 runs (3 to 10 atoms): 10 to 211 s each on 4 vCPUs (AMD EPYC)."]}